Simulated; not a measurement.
{"formula": "Au7GaSn2Sb2", "space_group": "I4/mmm", "property": "plasma frequency and Fermi velocity", "method": {"name": "r²SCAN", "program": "The DFT code and BoltzTraP2 26.3.1", "known_error": "In our tests on 28 metals, its plasma frequencies missed the measured ones by 13% in the median and were mostly too high, most of all in the magnets Fe and FeSn, at 1.7 and 2.6 times the measured."}, "notes": ["BoltzTraP2 interpolated the bands from 1300 irreducible k-points. The sums over the Fermi surface are at 300 K, without spin–orbit coupling. The plasma frequency is Drude's, unscreened. All electrons are taken to have one mean free path λ, which isn't calculated. Correlations that make electrons heavier are left out."], "values": {"plasma_frequency_eV": 6.2, "rms_fermi_velocity_1e5_m_per_s": 9.24, "resistivity_times_mean_free_path_1e-16_ohm_m2": 12.4, "lowest_plasma_frequency_eV": 3.45, "highest_plasma_frequency_eV": 7.19, "resistivity_times_mean_free_path_along_best_axis_1e-16_ohm_m2": 9.47, "resistivity_times_mean_free_path_along_worst_axis_1e-16_ohm_m2": 33.2}, "structure": {"cell": {"a": 4.103, "c": 32.323}, "sites": [["Au", "2a", 0, 0, 0], ["Au", "4e", 0, 0, 0.2037], ["Au", "8g", 0, 0.5, 0.0642], ["Ga", "2b", 0, 0, 0.5], ["Sn", "4e", 0, 0, 0.1208], ["Sb", "4e", 0, 0, 0.2873]], "relaxed_in": "r²SCAN", "starting_structure": "a calculated one from the Alexandria database"}, "ground_state": {"method": "r²SCAN", "program": "dft", "energy_above_hull_meV_per_atom": 89, "magnetic_order": "none"}, "notes_on_the_results": {"notes": ["The plasma frequency is 7.19 eV in the ab plane and 3.45 along c, with a root mean square of 6.20. On their own k-mesh, these sums have 0.39 states per eV and atom at the Fermi level.", "The resistivity times λ is 9.47 × 10⁻¹⁶ Ω m² in the ab plane and 33.2 along c, with a harmonic mean of 12.4."]}, "run_times": {"this_property": ["r²SCAN single point with band energies (12 atoms, 200 k-points, bands at 35 k-points): 60 s on 4 vCPUs (Intel Xeon).", "r²SCAN single point with band energies, 9 runs (12 atoms, 200 k-points): from 20 s (bands at 92 k-points) to 2.1 min (bands at 320 k-points) on 16 vCPUs (Intel Xeon), summing to 8.4 min.", "BoltzTraP2, band interpolation and Boltzmann transport, 5 runs (12 atoms, 10 bands): from 12 s (35 irreducible k-points) to 35 s (1,300 irreducible k-points) on 4 vCPUs (AMD EPYC), summing to 1.7 min.", "Together these used 2.4 vCPU-hours."]}}